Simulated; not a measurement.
{"formula": "Y2O2(CN2)", "space_group": "P6_3/mmc", "property": "surface energy and band edges", "of": {"face": "(1 0 -1 1)", "termination": "O, with N at 0.19 Å beneath it as cut"}, "method": {"name": "r²SCAN on a slab, with HSE06 for the band edges that are marked so", "program": "dft", "known_error": "In our tests on ten faces, ionisation energies were on average 0.4 eV off in HSE06 and 0.8 in r²SCAN, and up to 1.1 and 1.7 too low (MgO), and seven faces' affinities 0.3 and 0.4 eV off on average, and up to 0.9 and 1.2; the surface energy is untested."}, "notes": ["The band edges are the crystal's own, and leave out the face's states in the gap.", "The cut breaks 9.7 Y–O (2.22 Å) and 6.5 Y–N (2.57 Å) bonds per nm², for the two new faces together.", "The slab is bare and stoichiometric. A learned potential (PET-OMat) chose its cut and starting positions, from which r²SCAN relaxed it, with its middle held. A reconstruction may have been missed.", "The remaining notes are on the crystal's structure and ground state.", "The gap in r²SCAN is typically 20 to 30% too narrow, by our tests."], "caution": "Some of these results are doubtful; see the notes after them.", "structure": {"cell": {"a": 3.707, "c": 16.368}, "sites": [["Y", "4f", "1/3", "2/3", 0.0887], ["C", "2b", 0, 0, 0.25], ["O", "4f", "1/3", "2/3", 0.5516], ["N", "4e", 0, 0, 0.175]], "relaxed_in": "r²SCAN", "starting_structure": "a calculated one from the Materials Project", "slab": {"atoms": 84, "thickness_A": 18.9, "surface_cell": {"a": 3.71, "b": 16.78, "gamma": 83.7}}}, "values": {"surface_energy_J_per_m2": 1.13, "ionisation_energy_eV": 6.61, "electron_affinity_eV": 2.26, "ionisation_energy_hse06_eV": 7.19, "electron_affinity_hse06_eV": 2.01, "gap_at_face_eV": 3.03, "filled_surface_states_above_valence_top_eV": 1.03, "empty_surface_states_below_conduction_bottom_eV": 0.3, "tensile_surface_stress_averaged_over_directions_N_per_m": 1.2, "outer_atoms_move_out_from_slab_middle_A": {"O": 0.35}}, "ground_state": {"method": "r²SCAN", "program": "dft", "energy_above_hull_meV_per_atom": 0, "magnetic_order": "none"}, "notes_on_the_results": {"notes": ["Relaxing forms new Y–O bonds of 2.09 Å in place of severed ones.", "It moves O atoms by up to 2.7 Å, so the values are of a face that has rearranged, and may no longer end as it was cut."]}, "run_times": {"this_property": ["The learned potential PET-OMat, first guess at the structure, which DFT may not use (14 atoms): 10 s on 4 vCPUs (AMD EPYC).", "The learned potential PET-OMat, screening and relaxations of candidate slabs, 3 runs (at most 128 atoms): from 44 s (1 face) to 16 min (14 faces) on 16 vCPUs (AMD EPYC), summing to 24 min.", "r²SCAN relaxation in a fixed cell (56 atoms, 5 k-points, cell with vacuum, 6 steps): 22 s on 16 vCPUs (AMD EPYC).", "r²SCAN relaxation in a fixed cell (14 atoms, 25 k-points, cell with vacuum, 6 steps): 5 s on 4 vCPUs (Intel Xeon 6975P-C).", "r²SCAN single point (56 atoms, 12 k-points, cell with vacuum): 24 s on 16 vCPUs (AMD EPYC).", "r²SCAN single point, 3 runs (14 atoms): from 5 s (36 k-points, cell with vacuum) to 12 s (96 k-points) on 4 vCPUs (Intel Xeon), summing to 27 s.", "r²SCAN relaxation in a fixed cell, 4 runs (cell with vacuum): from 7 s (28 atoms, 25 k-points, 2 steps) to 31 s (84 atoms, 5 k-points, 7 steps) on 16 vCPUs (AMD EPYC), summing to 87 s.", "r²SCAN single point, 3 runs (12 k-points, cell with vacuum): from 28 s to 42 s (both of those: 84 atoms) on 16 vCPUs (AMD EPYC), summing to 1.7 min.", "r²SCAN single point, 5 runs: from 4 s (14 atoms, 16 k-points, cell with vacuum) to 27 s (56 atoms, 4 k-points, cell with vacuum) on 4 vCPUs (AMD EPYC), summing to 81 s.", "r²SCAN single point with band energies, 3 runs (cell with vacuum): from 10 s (28 atoms, 36 k-points, bands at 16 k-points) to 1.7 min (84 atoms, 12 k-points, bands at 24 k-points) on 16 vCPUs (AMD EPYC), summing to 2.6 min.", "r²SCAN single point with band energies, 2 runs (14 atoms, bands at 1 k-point): 7 s (50 k-points) and 8 s (72 k-points) on 4 vCPUs (AMD EPYC).", "HSE06 single point with band energies (14 atoms, 50 k-points, bands at 2 k-points): 15 s on 16 vCPUs (AMD EPYC).", "HSE06 single point, 3 runs (cell with vacuum): from 9 s (14 atoms, 16 k-points) to 67 s (56 atoms, 4 k-points) on 16 vCPUs (AMD EPYC), summing to 2.1 min.", "Together these used 9.0 vCPU-hours.", "These runs were for 3 cuts of its faces together."]}}